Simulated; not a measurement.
{"formula": "Yb2CuGe6", "space_group": "Amm2", "property": "relaxed structure and formation energy", "method": {"name": "r²SCAN", "program": "dft", "known_error": "On alloys and other crystals with few anions or none in our tests, it missed measured formation enthalpies by 0.05 eV per atom and volumes by 1.5% on average. Its competing phases and elements may have used any of our builds. Put on one zero, their energies agreed within 0.13 meV per atom in nine of ten, but about one magnetic run in fifty ended in another state."}, "notes": ["A learned potential took the relaxation's first steps, and DFT finished it. No distortion of lower symmetry was looked for, except any that an order of spins or orbitals brings, so the crystal may be unstable against one.", "The hull is built from a list of measured and predicted phases of these elements, in the same method. Most of those were relaxed by a learned potential and then loosely by DFT, which in a few left the potential's cell as it was.", "In our tests the cohesive energies of 22 transition metals missed by 0.4 eV per atom on average, and a compound carries its elements' errors in proportion.", "The states at the Fermi level are averaged over about 0.1 eV.", "A label such as Yb1 counts that element's sites, in the structure's order.", "The formation energy is relative to fcc Yb, fcc Cu and diamond Ge.", "A real form can lie above another if it is made at high pressure or temperature. DFT can also misrank two forms, as r²SCAN puts rutile above anatase, and hcp Co above bcc.", "r²SCAN binds trivalent Yb too weakly, by about 0.6 eV for each Yb atom beyond its usual error, and divalent YbCl₂ by 0.4, in our tests against measurement. It also puts Yb's filled 4f levels too high, which narrows the gap of a compound of divalent Yb or closes it."], "structure": {"cell": {"a": 4.074, "b": 3.983, "c": 21.533}, "sites": [["Yb", "2a", 0, 0, 0], ["Yb", "2a", 0, 0, 0.3354], ["Cu", "2b", 0.5, 0, 0.5562], ["Ge", "2a", 0, 0, 0.6164], ["Ge", "2a", 0, 0, 0.7312], ["Ge", "2b", 0.5, 0, 0.1176], ["Ge", "2b", 0.5, 0, 0.2328], ["Ge", "2b", 0.5, 0, 0.4477], ["Ge", "2b", 0.5, 0, 0.8781]], "relaxed_in": "r²SCAN", "before_relaxation": {"source": "a calculated one from the Materials Project", "space_group": "Amm2", "cell": {"a": 4.097, "b": 3.999, "c": 22.069}, "sites": [["Yb", "2a", 0, 0, 0], ["Yb", "2a", 0, 0, 0.3331], ["Cu", "2b", 0.5, 0, 0.5537], ["Ge", "2a", 0, 0, 0.6141], ["Ge", "2a", 0, 0, 0.7271], ["Ge", "2b", 0.5, 0, 0.1163], ["Ge", "2b", 0.5, 0, 0.2292], ["Ge", "2b", 0.5, 0, 0.4473], ["Ge", "2b", 0.5, 0, 0.8805]]}}, "values": {"formation_energy_eV_per_atom": -0.358, "energy_above_hull_meV_per_atom": 68, "cohesive_energy_eV_per_atom": 3.83, "band_gap_eV": 0.0, "states_at_fermi_level_per_eV_per_atom": 0.58, "unenhanced_sommerfeld_coefficient_mJ_per_K2_per_mol_of_atoms": 1.37, "density_g_per_cm3": 8.03, "volume_Å3_per_atom": 19.41, "magnetic_order": "none", "formation_energy_with_spin_orbit_eV_per_atom": -0.367, "band_gap_with_spin_orbit_eV": 0.0, "states_at_fermi_level_with_spin_orbit_per_eV_per_atom": null, "dimensions_of_bonding": 3, "is_polar": true, "nearest_neighbours_Å": {"Cu–Ge": 2.34, "Ge–Ge": 2.47, "Yb–Ge": 2.99}, "neighbours": {"Yb1": "10 Ge at 3.06 to 3.32 Å and 4 Cu at 3.10 Å", "Yb2": "10 Ge at 2.99 to 3.16 Å", "Cu": "5 Ge (1 at 2.34, 2 at 2.39 and 2 at 2.41 Å) and 4 Yb at 3.10 Å", "Ge1 and Ge3": "2 Cu at 2.39 to 2.41 Å, 5 Ge (1 at 2.47 to 2.48 and 4 at 2.85 Å) and 2 Yb at 3.20 to 3.25 Å", "Ge2 and Ge4": "5 Ge (1 at 2.47 to 2.48 and 4 at 2.85 Å) and 2 Yb at 3.00 to 3.01 Å", "Ge5": "1 Cu at 2.34 Å, 2 Ge at 2.49 Å and 6 Yb (4 at 3.06 and 2 at 3.16 Å)", "Ge6": "2 Ge at 2.49 Å (106° apart) and 6 Yb (4 at 2.99 and 2 at 3.32 Å)"}, "shortest_distances_of_other_pairs_Å": {"Yb–Yb": 3.98, "Cu–Cu": 3.98}, "lowest_mixture_of_other_formulas": [{"formula": "Yb3Ge5", "space_group": "P-62m", "share_of_atoms": 0.444, "formation_energy_eV_per_atom": -0.66, "structure_is_from": "the Materials Project"}, {"formula": "YbCu2Ge2", "space_group": "I4/mmm", "share_of_atoms": 0.278, "formation_energy_eV_per_atom": -0.478, "structure_is_from": "the Materials Project"}, {"formula": "Ge", "share_of_atoms": 0.278}], "energy_above_that_mixture_meV_per_atom": 68}, "notes_on_the_results": {"notes": ["The values with spin–orbit coupling rest on a further run, with no atom moved. All the others leave it out. The states vary steeply with energy near the Fermi level, so their average can be far from the density at that level itself.", "Another structure of this formula, one from the Materials Project in space group C2/m, lies 63 meV per atom below the crystal. That structure has a formation energy of −0.421 eV per atom and 19.3 Å³ per atom, and is listed with 18 atoms in its primitive cell. On its own mesh of k-points, that structure's gap is zero in r²SCAN. The Materials Project or the COD lists a sample in that space group.", "The relaxed crystal is itself among the listed phases, one from the Materials Project, and the Materials Project or the COD lists a sample in its space group.", "No lower state came from starting with parallel or opposed spins."]}, "run_times": {"relaxation_and_ground_state": ["r²SCAN single point, 11 runs (9 atoms): from 16 s (200 k-points, light settings) to 40 s (560 k-points) on 4 vCPUs (AMD EPYC), summing to 4.6 min.", "r²SCAN single point, 4 runs (18 atoms, spin-polarised, light settings): from 20 s (135 k-points) to 31 s (144 k-points) on 16 vCPUs (AMD EPYC), summing to 96 s.", "r²SCAN relaxation, 2 runs (9 atoms): 18 s (243 k-points, 7 steps) and 21 s (560 k-points, 4 steps) on 16 vCPUs (AMD EPYC).", "r²SCAN single point with band energies (9 atoms, 240 k-points, bands at 239 k-points): 19 s on 16 vCPUs (AMD EPYC).", "r²SCAN single point with density of states (9 atoms, 100 k-points, 800-point k-mesh for the density of states): 36 s on 4 vCPUs (AMD EPYC).", "r²SCAN+SOC single point with density of states (9 atoms, 100 k-points, 800-point k-mesh for the density of states): 33 s on 16 vCPUs (AMD EPYC).", "Together these used 71 vCPU-minutes."]}}